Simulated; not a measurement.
{"formula": "YB3O6", "space_group": "Ibam", "property": "point defect", "of": {"defect": "O vacancy", "site": ["O", "16k", 0.1529, 0.3997, 0.1519]}, "method": {"name": "HSE06 supercell at one k-point, with the atoms held where r²SCAN left them after a search in PBEsol, and corrected for its size", "program": "VASP 6.6.1, with our DFT code for the band gap and the permittivities, and pydefect 0.10.1 for the correction", "known_error": "Seven anion vacancies' levels were 0.5 eV from measured ones on average."}, "notes": ["The remaining notes are on the crystal's structure and ground state.", "The gap in r²SCAN is typically 20 to 30% too narrow, by our tests."], "caution": "Some of these results are doubtful; see the notes after them.", "structure": {"cell": {"a": 6.062, "b": 8.327, "c": 7.759}, "sites": [["Y", "4a", 0, 0, 0.25], ["B", "4b", 0.5, 0, 0.25], ["B", "8j", 0.1199, 0.3142, 0], ["O", "8j", 0.0664, 0.1588, 0], ["O", "16k", 0.1529, 0.3997, 0.1519]], "relaxed_in": "r²SCAN", "starting_structure": "a calculated one from the Materials Project"}, "values": {"host_band_gap_eV": 6.93, "stable_charges": [2, 0, -1, -2], "transition_levels": [{"charges": "+2/0", "above_valence_band_eV": 3.45, "below_conduction_band_eV": 3.48}, {"charges": "0/-1", "above_valence_band_eV": 6.08, "below_conduction_band_eV": 0.85}, {"charges": "-1/-2", "above_valence_band_eV": 6.41, "below_conduction_band_eV": 0.52}]}, "ground_state": {"method": "r²SCAN", "program": "our DFT code", "energy_above_hull_meV_per_atom": 0, "magnetic_order": "none"}, "notes_on_the_results": {"notes": ["Charges from +2 to −2 were calculated, in a supercell of 80 atoms whose images lie 9.8 Å apart. There, at one mean-value k-point, away from Γ, VASP relaxed 15 defect structures with PBEsol, and then, with r²SCAN, the best at each charge that the defect held. A relaxation stops, often at its first step in the second functional, once it is predicted to gain under 4 meV more in the first or 8 meV in the second, and that gain is counted. One that runs out of steps may have up to 50 meV left. The size correction (after Kumagai and Oba) uses a static permittivity of 7.4 to 8.9 by axis. Of three sites it is on the one that is lowest at a charge of +2, by 0.01 and 0.02 eV in PBEsol. Its other charges were started only there, and on another site its levels may differ.", "VASP then ran HSE06 on five of the defect's structures and on the perfect cell, with the atoms held. Those are the states that were stable in r²SCAN or might become so, and the hybrid hasn't tested any other charge. The valence-band top is the perfect cell's highest level, moved by r²SCAN's step from its k-point to the true top, and the gap of 6.9 eV is HSE06's by our DFT code.", "As the Fermi level rises through the gap, the defect's charge goes from +2 to 0, then −1, then −2. (+2/0) lies 3.45 eV above the valence-band top and 3.48 eV below the conduction-band bottom. It takes more than one electron at once (negative U), and there the charge +1 lies 0.99 eV higher. (0/−1) lies 6.08 eV above the valence-band top and 0.85 eV below the conduction-band bottom. (−1/−2) lies 6.41 eV above the valence-band top and 0.52 eV below the conduction-band bottom.", "Counting from the valence-band top, the study from r²SCAN's energies, in the same gap, has (+2/0) at 3.42 eV; (0/−1) at 5.99 eV; (−1/−2) at 6.36 eV.", "At a charge of +2, its 2 nearest B (at first 1.39 to 1.46 Å away) move about 0.4 Å outwards. At a charge of 0, its 2 nearest B (at first 1.39 to 1.46 Å away) move about 0.25 Å inwards. At a charge of −1, with one unpaired electron and 50% of the atoms' spin on one B, its 2 nearest B (at first 1.39 to 1.46 Å away) move by 0.2 to 0.4 Å inwards. At a charge of −2, its 2 nearest B (at first 1.39 to 1.46 Å away) move by 0.2 to 0.5 Å inwards.", "HSE06 often makes so wide a gap too narrow, by a few tenths of an eV or, in the widest, by over 2 eV, so levels may lie further from one edge or both than is given, and one just inside the true gap may be missed.", "Another form of this crystal is 1 meV per atom lower, so this one may be unstable to a distortion that this supercell can't hold.", "The remaining notes are on the crystal's structure and ground state.", "The crystal's relaxation began in space group C2/c with 20 atoms in the primitive cell, and ended within 0.03 Å of the higher symmetry of space group Ibam."]}, "run_times": {"this_property": ["Our DFT code, r²SCAN single point (20 atoms, 45 k-points): 13 s on 4 vCPUs (Intel Xeon).", "Our DFT code, r²SCAN single point (20 atoms, 6×6×6 k-mesh): 7 s on 16 vCPUs (AMD EPYC).", "Our DFT code, HSE06 single point with band energies (20 atoms, 3×3×3 k-mesh, bands at 1 k-point): 21 s on 16 vCPUs (AMD EPYC).", "Our DFT code, r²SCAN single point with band energies (20 atoms, 100 k-points, bands at 4 k-points): 10 s on 4 vCPUs (Intel Xeon).", "Our DFT code, r²SCAN DFPT Γ-point phonons, permittivity and Born charges with their ground state (20 atoms, 45 k-points, further k-points of its own for the field's response): 19 s on 16 vCPUs (AMD EPYC).", "pydefect, finite-size charge corrections, 20 runs: 2 to 3 s each on 4 vCPUs (AMD EPYC), summing to 44 s.", "Its runs, timed or not, include those on the perfect crystal, and the semilocal search for the defect's structures."]}}